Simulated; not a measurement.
{"formula": "LaY2Al", "space_group": "Immm", "property": "electric field gradients and quadrupole couplings", "method": {"name": "r²SCAN", "program": "dft", "known_error": "In our tests on 74 crystals, 83 quadrupole couplings of various elements lay typically 10% from the measured ones, and within 25% four times in five, though small ones can be far off."}, "notes": ["The gradients are for atoms at rest. Vzz is the tensor's principal value of largest size. A coupling is the size of eQVzz/h, for the isotope's tabulated quadrupole moment Q (Stone, IAEA, INDC(NDS)-0833, 2021)."], "caution": "Some of these results are doubtful; see the notes after them.", "values": {"sites": {"La": {"Vzz_1e21_V_per_m2": -6.27, "asymmetry": 0.25, "isotope": "139La", "quadrupole_coupling_size_MHz": 31.2, "highest_NQR_line_MHz": 6.65}, "Y": {"Vzz_1e21_V_per_m2": 5.12, "asymmetry": 0.93}, "Al": {"Vzz_1e21_V_per_m2": 0.15, "asymmetry": 0.48, "Vzz_axis": "along c", "isotope": "27Al", "quadrupole_coupling_size_MHz": 0.545, "highest_NQR_line_MHz": 0.157}}}, "structure": {"cell": {"a": 3.823, "b": 5.541, "c": 11.426}, "sites": [["La", "2a", 0, 0, 0], ["Y", "4j", 0.5, 0, 0.2877], ["Al", "2c", 0.5, 0.5, 0]], "relaxed_in": "r²SCAN", "starting_structure": "a calculated one from the Alexandria database"}, "ground_state": {"method": "r²SCAN", "program": "dft", "energy_above_hull_meV_per_atom": 63, "magnetic_order": "none"}, "notes_on_the_results": {"notes": ["By Löwdin's projections, Al's p orbital along the axis of Vzz holds 0.82 electrons, and the two across it 0.78 each on average. These counts move charge from anions to cations, so they compare only between sites with like neighbours, and to about 0.03 electron. In our tests an imbalance of under 0.2 electron followed the gradient poorly.", "At La and Y, a coarser mesh of k-points may change the gradient by up to a quarter, or by 0.04 × 10²¹ V/m² where it is small.", "Where the asymmetry is near 1, Vzz's sign and axis say little.", "The remaining notes are on the crystal's structure and ground state.", "Another structure of this formula, one from Alexandria in space group P4/mmm, lies 17 meV per atom below the crystal."]}, "run_times": {"this_property": ["r²SCAN single point with electric field gradients, 2 runs (4 atoms): 13 s (3,456 k-points) and 27 s (8,232 k-points) on 16 vCPUs (Intel Xeon).", "r²SCAN single point (4 atoms, 1,728 k-points): 35 s on 4 vCPUs (Intel Xeon).", "Together these used 13 vCPU-minutes."]}}